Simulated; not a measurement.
{"formula": "MgScGaS4", "space_group": "Imma", "property": "band gap under pressure", "method": {"name": "r²SCAN, from cells of slightly less and more volume with the shape and atoms relaxed, at 0 K", "program": "dft", "known_error": "In our tests of r²SCAN on nine mostly stiff crystals without moments, the gap's dE/d ln V was on average 1.0 eV from the measured one and its dE/dP 7 meV per GPa, though a soft crystal's error per GPa can be many times that."}, "caution": "Some of these results are doubtful; see the notes after them.", "structure": {"cell": {"a": 7.339, "b": 7.366, "c": 10.43}, "sites": [["Mg", "4c", 0.25, 0.25, 0.25], ["Sc", "4a", 0, 0, 0], ["Ga", "4e", 0, 0.25, 0.6327], ["S", "8h", 0, 0.008, 0.2456], ["S", "8i", 0.2459, 0.25, 0.0011]], "relaxed_in": "r²SCAN", "starting_structure": "a calculated one from the Alexandria database"}, "values": {"gap_slope_with_pressure_meV_per_GPa": -2.1, "gap_slope_with_log_volume_eV": 0.17, "least_direct_gap_slope_with_log_volume_eV": 0.17, "hydrostatic_bulk_modulus_GPa": 82.8}, "ground_state": {"method": "r²SCAN", "program": "dft", "energy_above_hull_meV_per_atom": 37, "band_gap_eV": 0.8, "magnetic_order": "none"}, "notes_on_the_results": {"notes": ["With 2% less and more volume (steps of 0.02 in ln V), and the shape and atoms relaxed, the pressure changes by +1.72 and −1.59 GPa, which is a bulk modulus of 82.8 GPa. Each 1% of volume changes a by 0.33%, b by 0.33% and c by 0.33%.", "The r²SCAN gap changes by −6 meV when squeezed and by +1 meV when stretched, so dE/d ln V is 0.17 eV and dE/dP is −2.1 meV per GPa. The two sides differ, so that slope is rough.", "The gap stays direct, so the least direct gap has nearly the same slope.", "A slope of under 1 eV in the volume is within the method's error, so even its sign is unsure.", "The remaining notes are on the crystal's structure and ground state.", "The crystal lies 37 meV per atom above another structure of this formula, one from OQMD in space group Pnma.", "At its size, the gap in r²SCAN is typically 20 to 40% too narrow, by our tests, and can be under half the real one."]}, "run_times": {"this_property": ["r²SCAN relaxation in a fixed cell, 6 runs (14 atoms, 5×5×5 k-mesh): from 6 s (1 step) to 12 s (4 steps) on 16 vCPUs, summing to 53 s.", "r²SCAN single point with band energies, 3 runs (14 atoms, 72 k-points, bands at 18 k-points): 14 to 15 s each on 4 vCPUs (Intel Xeon), summing to 44 s.", "Together these used 17 vCPU-minutes."]}}